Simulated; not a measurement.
{"material": "amorphous Ga₀.₉Dy₀.₁O₁.₅ on SiGe₃", "family": "amorphous insulators on silicon, germanium and other cubic channels", "design": {"channel": "SiGe3", "host": "Ga", "guest": "Dy", "share": 0.1, "nitrogen": 0}, "what": "one cell of amorphous Ga₀.₉Dy₀.₁O₁.₅", "formula": "Dy5Ga43O72", "method": "Quenched from the melt with the learned potential PET-MAD, which also gave the vibrations, and relaxed with its cell in r²SCAN (our DFT code). The gap with vibrations is from one snapshot, so its difference from the gap at rest is noisy. A gap is at Γ. It passes over one filled level for every 20 anions, and up to as many empty ones that are spread over fewer than ten atoms. The optical permittivity is from r²SCAN in VASP.", "check_against_measurements": {"summary": "This method failed its check, against internal photoemission from one group on 12 channels and photoemission from seven groups on silicon. Between channels, a change in the insulator's conduction edge over the channel's valence edge was 0.68 eV off (root mean square), where 0.5 was allowed and predicting no change gives 0.70. A change of insulator was 0.69 eV off for electrons, against 0.64, and 0.87 for holes, against 0.92. Without silica, both were about twice as far off as predicting no change. Against internal photoemission, the conduction edges of insulators other than silica lay 0.5 eV too low on silicon, on average, and 0.5 eV too high on germanium. Barriers for holes were 0.7 eV too high on average, and Al₂O₃'s and HfO₂'s on silicon 0.9 to 2.3 eV too high. Nine of the alloy channels weren't compared, SiGe among them. The channel's gap, which the barrier for electrons subtracts, is unchecked, as are the density, the permittivity and the bonds.", "properties": {}}, "known_limit": "Where our DFT code holds a lanthanide's 4f shell in the core, it uses pslibrary's PAW files with an added f projector. That projector was set by agreement with VASP, so a repeat in VASP isn't wholly independent.", "caveats": ["The learned potential treated Dy as Y. DFT has Dy with its 4f shell in the core, so the edges leave out any 4f levels.", "By our own rule, a cell is partly crystallised if its cations' strongest Bragg peak is over half a perfect crystal's. Glassy ones have 0.15 to 0.4 of it, and some lie between.", "The hybrid's gaps of these glasses can miss those of real films by about 2 eV either way. Silica's is 9.9 eV against a measured 8.9 (Afanas'ev and Stesmans, 2000)."], "quench_ps": 14.7, "partly_crystallised": false, "density_g_cm3": 5.294, "optical_permittivity_zz": 3.402, "gap_ev": {"r2scan": 2.896, "hse06": 4.04, "dielectric_dependent_pbe0": 5.218, "dielectric_dependent_pbe0_with_vibrations": 5.013}, "cations": {"Dy": {"anions_around": 7.2, "median_bond_angstrom": 2.336}, "Ga": {"anions_around": 4.326, "median_bond_angstrom": 1.876}}, "largest_force_left_ev_angstrom": 0.025, "structure_from_learned_potential": {"lattice_angstrom": [[11.562, 0.0, 0.0], [0.0, 11.562, 0.0], [0.0, 0.0, 11.562]], "sites_fractional": [["O", 0.7192, 0.1245, 0.7019], ["Ga", 0.1101, 0.4849, 0.7246], ["O", 0.581, 0.1512, 0.9492], ["O", 0.1624, 0.3297, 0.4182], ["Ga", 0.8203, 0.5239, 0.6331], ["O", 0.3115, 0.4561, 0.6012], ["Ga", 0.5927, 0.0101, 0.0248], ["Ga", 0.322, 0.8254, 0.5642], ["O", 0.4608, 0.9661, 0.1047], ["Dy", 0.0559, 0.719, 0.5955], ["O", 0.3131, 0.113, 0.269], ["O", 0.5759, 0.6041, 0.947], ["O", 0.6159, 0.8469, 0.3169], ["Ga", 0.007, 0.8465, 0.2951], ["O", 0.3695, 0.9984, 0.8691], ["O", 0.8518, 0.7014, 0.6162], ["O", 0.0399, 0.1521, 0.2258], ["O", 0.1578, 0.3456, 0.1769], ["Ga", 0.1281, 0.693, 0.8737], ["Ga", 0.8384, 0.0797, 0.8013], ["O", 0.2054, 0.9846, 0.0922], ["O", 0.493, 0.4219, 0.4585], ["O", 0.2195, 0.546, 0.0969], ["O", 0.1782, 0.8464, 0.8975], ["O", 0.3669, 0.2115, 0.595], ["Ga", 0.8386, 0.3544, 0.4427], ["Ga", 0.4424, 0.358, 0.5889], ["O", 0.7769, 0.2716, 0.1089], ["Ga", 0.2063, 0.4697, 0.4782], ["Dy", 0.8878, 0.0858, 0.1132], ["O", 0.8054, 0.1369, 0.9416], ["Ga", 0.7251, 0.846, 0.1959], ["O", 0.0001, 0.7249, 0.782], ["Dy", 0.4531, 0.9726, 0.3008], ["Ga", 0.0809, 0.8985, 0.0219], ["O", 0.7636, 0.5355, 0.0899], ["O", 0.1064, 0.5231, 0.8934], ["Ga", 0.1062, 0.9659, 0.5001], ["O", 0.982, 0.8535, 0.4642], ["Ga", 0.5349, 0.4356, 0.3146], ["O", 0.1903, 0.1007, 0.7929], ["O", 0.5881, 0.8973, 0.9051], ["O", 0.542, 0.1571, 0.2055], ["Ga", 0.3976, 0.2188, 0.1865], ["O", 0.7914, 0.7188, 0.8924], ["Ga", 0.0502, 0.293, 0.3003], ["O", 0.7115, 0.2499, 0.479], ["Ga", 0.2706, 0.4517, 0.2155], ["O", 0.1053, 0.7142, 0.2636], ["Ga", 0.9095, 0.3324, 0.7852], ["Ga", 0.1668, 0.0574, 0.2331], ["O", 0.9855, 0.5003, 0.0948], ["O", 0.14, 0.9433, 0.3417], ["O", 0.0037, 0.0263, 0.9531], ["O", 0.088, 0.5304, 0.5635], ["Ga", 0.2328, 0.9398, 0.7793], ["Ga", 0.0834, 0.2485, 0.543], ["O", 0.3542, 0.309, 0.8164], ["O", 0.6886, 0.5642, 0.7163], ["O", 0.5226, 0.0197, 0.6756], ["O", 0.9889, 0.9241, 0.1551], ["O", 0.2028, 0.6331, 0.732], ["Ga", 0.5305, 0.7095, 0.3547], ["Ga", 0.2501, 0.7057, 0.3386], ["O", 0.6771, 0.3792, 0.2732], ["O", 0.3521, 0.8383, 0.7228], ["O", 0.3557, 0.1924, 0.0341], ["Ga", 0.8512, 0.7774, 0.7599], ["Ga", 0.6783, 0.2244, 0.2315], ["O", 0.8186, 0.3516, 0.6528], ["Ga", 0.3403, 0.0269, 0.0204], ["Ga", 0.1127, 0.4143, 0.0283], ["Ga", 0.819, 0.4188, 0.1748], ["O", 0.8079, 0.3838, 0.8968], ["O", 0.8187, 0.9316, 0.7463], ["O", 0.5451, 0.5833, 0.2476], ["O", 0.6127, 0.8116, 0.7012], ["O", 0.9134, 0.3793, 0.2912], ["O", 0.3604, 0.9553, 0.4828], ["O", 0.8487, 0.7904, 0.2799], ["Ga", 0.6432, 0.7516, 0.9328], ["Ga", 0.3434, 0.6003, 0.6668], ["O", 0.1428, 0.1072, 0.5495], ["Ga", 0.457, 0.2513, 0.9173], ["Ga", 0.5832, 0.4854, 0.8183], ["O", 0.0549, 0.2977, 0.9355], ["O", 0.946, 0.4919, 0.7475], ["O", 0.5639, 0.348, 0.692], ["Ga", 0.6184, 0.5947, 0.1039], ["O", 0.7395, 0.9636, 0.5136], ["O", 0.7746, 0.114, 0.2926], ["O", 0.3897, 0.7739, 0.3101], ["O", 0.4774, 0.5804, 0.742], ["O", 0.6268, 0.6767, 0.4783], ["O", 0.9569, 0.1801, 0.7599], ["O", 0.7264, 0.9756, 0.1047], ["O", 0.1577, 0.8893, 0.6366], ["Ga", 0.2623, 0.226, 0.7221], ["Dy", 0.7824, 0.7881, 0.4568], ["Dy", 0.8924, 0.5605, 0.9331], ["Ga", 0.6878, 0.2662, 0.6375], ["O", 0.8226, 0.5056, 0.4784], ["O", 0.9562, 0.2473, 0.4545], ["O", 0.5432, 0.0864, 0.4313], ["O", 0.0441, 0.7261, 0.0174], ["O", 0.4196, 0.6929, 0.559], ["O", 0.4115, 0.3758, 0.2177], ["O", 0.6483, 0.7517, 0.0958], ["Ga", 0.4397, 0.0751, 0.5512], ["Ga", 0.0663, 0.151, 0.8785], ["O", 0.1328, 0.3229, 0.6821], ["O", 0.2101, 0.7398, 0.4848], ["Ga", 0.7042, 0.0952, 0.433], ["Ga", 0.4807, 0.9088, 0.785], ["Ga", 0.5752, 0.6683, 0.6333], ["Ga", 0.083, 0.6262, 0.1338], ["Ga", 0.7085, 0.2676, 0.9578], ["Ga", 0.6769, 0.9656, 0.6607], ["O", 0.2639, 0.5429, 0.3468], ["O", 0.5738, 0.3677, 0.9315]]}, "structure_after_r2scan": {"lattice_angstrom": [[11.74, 0.068, 0.021], [0.068, 11.344, 0.002], [0.021, 0.002, 11.689]], "sites_fractional": [["O", 0.7215, 0.127, 0.7013], ["Ga", 0.1062, 0.4862, 0.7258], ["O", 0.5804, 0.1483, 0.9552], ["O", 0.1607, 0.3349, 0.4183], ["Ga", 0.8175, 0.5301, 0.6318], ["O", 0.313, 0.4574, 0.5974], ["Ga", 0.5903, 0.0042, 0.0283], ["Ga", 0.3202, 0.826, 0.565], ["O", 0.4597, 0.9603, 0.1067], ["Dy", 0.0577, 0.7232, 0.5945], ["O", 0.3103, 0.1128, 0.2673], ["O", 0.5814, 0.6029, 0.9472], ["O", 0.6158, 0.8488, 0.3136], ["Ga", 0.0071, 0.85, 0.296], ["O", 0.3714, 0.9989, 0.8714], ["O", 0.8546, 0.7023, 0.6179], ["O", 0.0369, 0.1529, 0.2271], ["O", 0.1555, 0.3471, 0.183], ["Ga", 0.1265, 0.6944, 0.872], ["Ga", 0.8395, 0.0802, 0.7987], ["O", 0.2059, 0.9857, 0.0912], ["O", 0.4941, 0.4166, 0.4535], ["O", 0.2195, 0.5448, 0.0946], ["O", 0.1828, 0.8468, 0.897], ["O", 0.3655, 0.2111, 0.5958], ["Ga", 0.8401, 0.3552, 0.4461], ["Ga", 0.4413, 0.3576, 0.5838], ["O", 0.7691, 0.263, 0.109], ["Ga", 0.2072, 0.476, 0.4785], ["Dy", 0.8892, 0.0853, 0.1082], ["O", 0.8062, 0.1343, 0.9385], ["Ga", 0.727, 0.8491, 0.1977], ["O", 0.0068, 0.7377, 0.7771], ["Dy", 0.4533, 0.9757, 0.3036], ["Ga", 0.0842, 0.8996, 0.0217], ["O", 0.7631, 0.5271, 0.0906], ["O", 0.1002, 0.5241, 0.8925], ["Ga", 0.1095, 0.967, 0.4977], ["O", 0.9844, 0.8552, 0.4634], ["Ga", 0.529, 0.4336, 0.3099], ["O", 0.19, 0.1018, 0.7921], ["O", 0.5873, 0.8945, 0.9066], ["O", 0.5358, 0.1507, 0.2107], ["Ga", 0.3952, 0.2175, 0.1849], ["O", 0.7958, 0.7107, 0.8891], ["Ga", 0.0476, 0.2953, 0.3028], ["O", 0.7166, 0.2483, 0.4782], ["Ga", 0.2675, 0.4529, 0.2168], ["O", 0.1089, 0.7179, 0.2611], ["Ga", 0.9001, 0.3336, 0.7772], ["Ga", 0.1657, 0.0595, 0.2308], ["O", 0.9898, 0.5054, 0.0971], ["O", 0.1408, 0.9447, 0.3408], ["O", 0.0051, 0.0264, 0.9525], ["O", 0.088, 0.5322, 0.5651], ["Ga", 0.2361, 0.94, 0.7799], ["Ga", 0.0886, 0.2531, 0.543], ["O", 0.3556, 0.3074, 0.8183], ["O", 0.6828, 0.5647, 0.7102], ["O", 0.5243, 0.0251, 0.6801], ["O", 0.9919, 0.9255, 0.1553], ["O", 0.2022, 0.6318, 0.7328], ["Ga", 0.5319, 0.7116, 0.3526], ["Ga", 0.251, 0.7118, 0.3375], ["O", 0.6685, 0.3712, 0.2706], ["O", 0.355, 0.842, 0.7211], ["O", 0.3579, 0.192, 0.0342], ["Ga", 0.8569, 0.776, 0.7618], ["Ga", 0.6733, 0.2119, 0.2303], ["O", 0.8126, 0.3556, 0.6485], ["Ga", 0.3416, 0.0231, 0.0219], ["Ga", 0.1134, 0.4145, 0.0328], ["Ga", 0.8048, 0.4093, 0.1826], ["O", 0.8059, 0.38, 0.8951], ["O", 0.8143, 0.93, 0.7493], ["O", 0.548, 0.5842, 0.2452], ["O", 0.6083, 0.8128, 0.702], ["O", 0.9061, 0.3756, 0.2916], ["O", 0.3654, 0.9548, 0.4835], ["O", 0.8495, 0.7959, 0.2828], ["Ga", 0.6507, 0.7498, 0.9318], ["Ga", 0.3426, 0.5996, 0.6712], ["O", 0.1461, 0.1088, 0.5484], ["Ga", 0.4576, 0.2484, 0.9169], ["Ga", 0.582, 0.4867, 0.8158], ["O", 0.0571, 0.2943, 0.9477], ["O", 0.9428, 0.4929, 0.7471], ["O", 0.5607, 0.349, 0.6855], ["Ga", 0.6212, 0.5944, 0.1027], ["O", 0.7374, 0.9577, 0.5172], ["O", 0.7711, 0.104, 0.2939], ["O", 0.3911, 0.776, 0.3111], ["O", 0.4744, 0.5824, 0.7461], ["O", 0.6234, 0.6809, 0.4782], ["O", 0.9579, 0.1821, 0.7613], ["O", 0.7263, 0.9788, 0.1039], ["O", 0.1632, 0.8905, 0.6342], ["Ga", 0.2647, 0.2275, 0.7235], ["Dy", 0.7831, 0.7819, 0.4568], ["Dy", 0.893, 0.5503, 0.9396], ["Ga", 0.6844, 0.2679, 0.6329], ["O", 0.8245, 0.5112, 0.4775], ["O", 0.9608, 0.2518, 0.4589], ["O", 0.5453, 0.0867, 0.4355], ["O", 0.0469, 0.7313, 0.0155], ["O", 0.4177, 0.6909, 0.562], ["O", 0.4082, 0.3772, 0.2152], ["O", 0.6604, 0.7508, 0.0937], ["Ga", 0.4427, 0.0739, 0.5541], ["Ga", 0.0672, 0.1527, 0.8781], ["O", 0.1357, 0.3242, 0.6835], ["O", 0.2116, 0.7389, 0.4838], ["Ga", 0.7041, 0.0908, 0.4344], ["Ga", 0.4821, 0.9091, 0.7862], ["Ga", 0.5696, 0.6698, 0.632], ["Ga", 0.0858, 0.6308, 0.1316], ["Ga", 0.7063, 0.2634, 0.9565], ["Ga", 0.6758, 0.9652, 0.6631], ["O", 0.2651, 0.5457, 0.3461], ["O", 0.5745, 0.3647, 0.9239]]}, "run_times": ["r²SCAN and HSE06 on the channel's crystal in our DFT code (8 atoms): 227 s on 16 vCPUs (AMD EPYC).", "melt, quench and vibrations of the glass with PET-MAD, 6 runs (120 atoms): 1,575 to 2,671 s each on 4 vCPUs (AMD EPYC, Intel Xeon).", "r²SCAN relaxation of the glass in our DFT code, 6 runs (120 atoms): 193 to 624 s each on 16 vCPUs (AMD EPYC, Intel Xeon).", "levels of the glass in our DFT code, once with HSE06 and twice with dielectric-dependent PBE0, 6 runs (120 atoms): 369 to 720 s each on 16 vCPUs (AMD EPYC).", "melt and quench of the insulator on the channel with PET-MAD, 10 runs (249 atoms): 960 to 1,653 s each on 16 vCPUs (AMD EPYC, Intel Xeon).", "r²SCAN relaxation of the stack in our DFT code, 10 runs (249 atoms): 240 to 558 s each on 16 vCPUs (AMD EPYC, Intel Xeon)."]}